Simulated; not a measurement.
{"formula": "BaBi2F8", "space_group": "C2/m", "property": "Seebeck coefficient against doping and temperature", "of": {"carriers": "holes"}, "method": {"name": "Boltzmann equation at a constant relaxation time, on HSE06's bands with spin–orbit coupling, as our own script fitted them to its levels and r²SCAN's", "program": "The DFT code and BoltzTraP2 26.3.1", "known_error": "In our only tests with gaps over 1 eV in r²SCAN, on three oxides and TiCoSb, whose gaps reach 2.2 eV, it fell short of all 14 measured coefficients, typically by a third."}, "notes": ["BoltzTraP2 interpolated the bands from 253 k-points that symmetry leaves distinct, and misses further points near the edges by about 1 meV.", "Each mass is that of one parabolic band with as many holes and the same conductivity or Seebeck coefficient.", "The values without an axis are for grains of all orientations side by side. In so low a symmetry the axes are the conductivity's principal ones, which are found anew at each doping and temperature.", "While one sign of carrier conducts, the coefficient depends on how the relaxation time changes with energy, and not on its length. The second set of values has scattering in proportion to the density of states, which in doped crystals missed measurements by more, nearly always falling short, and sometimes had the wrong sign.", "The highest power factor is sought among the dopings of 10¹⁷ to 10²¹ per cm³ that give the coefficient the carriers' own sign, and leave the Fermi level within 0.5 eV of the gap.", "Doping only moves the Fermi level in the static crystal's bands, which is crude at 10²¹ per cm³. Phonon drag and polarons are left out, and whether the crystal can be so doped or so heated isn't calculated.", "The remaining notes are on the crystal's structure and ground state.", "Without spin–orbit coupling, the gap in r²SCAN of a compound of Pb, Bi or Po can be far wider than the real one, as it is in PbTe and Bi₂Te₃.", "With spin–orbit coupling a gap in r²SCAN is usually too narrow, so it needn't be nearer the real one than the gap without."], "values": {"net_doping_per_cm3": [1e+18, 1e+19, 1e+20, 1e+21], "seebeck_coefficient_microvolt_per_K": {"300 K": [614, 417, 226, 69], "600 K": [696, 498, 301, 114], "900 K": [735, 536, 338, 145]}, "seebeck_coefficient_with_scattering_by_density_of_states_microvolt_per_K": {"300 K": [553, 356, 171, 59], "600 K": [655, 458, 264, 100], "900 K": [706, 508, 312, 128]}, "seebeck_coefficient_by_axis_microvolt_per_K": {"best conducting": {"300 K": [622, 425, 234, 77], "600 K": [707, 508, 312, 124], "900 K": [745, 547, 349, 154]}, "second": {"300 K": [605, 408, 216, 57], "600 K": [680, 482, 285, 97], "900 K": [717, 518, 320, 126]}, "third": {"300 K": [605, 407, 216, 61], "600 K": [684, 485, 289, 103], "900 K": [723, 524, 327, 134]}}, "conductivity_over_relaxation_time_1e18_per_ohm_m_s": {"300 K": [0.017, 0.17, 1.7, 14], "600 K": [0.015, 0.15, 1.5, 13], "900 K": [0.013, 0.13, 1.3, 12]}, "conductivity_over_relaxation_time_by_axis_1e18_per_ohm_m_s": {"best conducting": {"300 K": [0.027, 0.27, 2.7, 25], "600 K": [0.025, 0.25, 2.5, 24], "900 K": [0.024, 0.24, 2.3, 22]}, "second": {"300 K": [0.014, 0.14, 1.3, 9.4], "600 K": [0.011, 0.11, 1.0, 8.2], "900 K": [0.0088, 0.088, 0.86, 7.1]}, "third": {"300 K": [0.011, 0.11, 1.1, 7.7], "600 K": [0.0087, 0.087, 0.85, 6.9], "900 K": [0.0073, 0.073, 0.72, 6.1]}}, "fermi_level_below_the_valence_band_top_eV": {"300 K": [-0.12, -0.06, 0.01, 0.12], "600 K": [-0.3, -0.18, -0.06, 0.11], "900 K": [-0.5, -0.32, -0.13, 0.09]}, "conductivity_mass_in_electron_masses": {"300 K": [1.6, 1.6, 1.7, 2.0], "600 K": [1.9, 1.9, 1.9, 2.2], "900 K": [2.1, 2.1, 2.2, 2.4]}, "seebeck_mass_in_electron_masses": {"300 K": [2.5, 2.6, 2.6, 2.4], "600 K": [2.4, 2.4, 2.4, 2.1], "900 K": [2.2, 2.2, 2.1, 1.9]}, "highest_power_factor_over_relaxation_time_1e10_W_per_m_K2_s": {"300 K": 10, "600 K": 20, "900 K": 26}, "doping_at_that_power_factor_per_cm3": {"300 K": 3e+20, "600 K": 5e+20, "900 K": 7e+20}, "seebeck_coefficient_at_that_power_factor_microvolt_per_K": {"300 K": 147, "600 K": 171, "900 K": 180}, "gap_of_these_bands_eV": 4.95}, "structure": {"cell": {"a": 7.189, "b": 10.806, "c": 4.374, "beta": 100.86}, "sites": [["Ba", "2a", 0, 0, 0], ["Bi", "4h", 0, 0.3235, 0.5], ["F", "4g", 0, 0.2511, 0], ["F", "4i", 0.3826, 0, 0.2082], ["F", "8j", 0.1857, 0.1365, 0.5649]], "relaxed_in": "r²SCAN", "starting_structure": "a calculated one, made by putting other elements into a structure from the Materials Project or the Crystallography Open Database and relaxing it with the learned potential PET-OMat"}, "ground_state": {"method": "r²SCAN", "program": "dft", "energy_above_hull_meV_per_atom": 4, "magnetic_order": "none"}, "notes_on_the_results": {"notes": ["The bands are r²SCAN's, corrected by a fit to HSE06's own levels at 49 k-points. Near the edges the fit misses a point that is left out of it by about 1 meV, on average.", "The bands have a gap of 4.95 eV, against a gap of 4.12 eV in r²SCAN with spin–orbit coupling.", "Within 0.3 eV of their top, the valence bands have maxima at a point near k = (0.37, 0, −0.51) (2 valleys). Here k is in the reciprocal axes of the conventional cell. Valleys with a barrier of under 15 meV between them count as one."]}, "run_times": {"this_property": ["r²SCAN+SOC single point with band energies, 5 runs (11 atoms, 72 k-points): from 11 s (bands at 11 k-points) to 70 s (bands at 101 k-points) on 16 vCPUs (Intel Xeon), summing to 2.6 min.", "Gaussian-process model of a hybrid's correction to the bands, 3 runs: 1 to 2 s each on 4 vCPUs, summing to 4 s.", "HSE06+SOC single point with band energies, 2 runs (11 atoms, 24 k-points, light settings): 69 s (bands at 21 k-points) and 74 s (bands at 17 k-points) on 16 vCPUs (Intel Xeon).", "BoltzTraP2, band interpolation and Boltzmann transport (11 atoms, 4 bands, 253 irreducible k-points): 3 s on 4 vCPUs (Intel Xeon).", "BoltzTraP2, band interpolation and search for valleys (11 atoms, 4 bands, 253 irreducible k-points): 2 s on 4 vCPUs (Intel Xeon).", "Together these used 80 vCPU-minutes."]}}